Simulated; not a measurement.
{"formula": "HoCrO4", "space_group": "I4_1/a", "property": "band gap", "method": {"name": "HSE06, without phonons or spin–orbit coupling", "program": "our DFT code", "known_error": "In our tests on 44 magnetic insulators of 3d metals, HSE06 missed the measured gap, mostly an edge of absorption, by 0.7 eV on average, and was usually too wide."}, "notes": ["HSE06's band edges were sought on its k-mesh, at points where the ground state's bands lie at or near their edges, and where its own levels pointed to a narrower gap. So a place that symmetry doesn't fix is usually taken from those bands, and is only rough.", "Real 4f levels can lie within the gap, and absorb light below it.", "HSE06 can hold up moments and open a false gap in a compound that is really a metal, as many with one d electron or a mixed valence are.", "Coordinates of k are in the reciprocal axes of the conventional cell.", "The remaining notes are on the crystal's structure and ground state.", "A real form can lie above another if it is made at high pressure or temperature. DFT can also misrank two forms, as r²SCAN puts rutile above anatase, and hcp Co above bcc.", "Ho is calculated as trivalent, with its 4f electrons held in the core, so their moment and levels are left out. Its PAW file is pslibrary's, regenerated with an added f projector that was set by agreement with VASP.", "r²SCAN+U can choose the wrong magnetic order, or give one to a crystal that really has none."], "caution": "The crystal's structure or ground state is in some doubt; see the notes after the results.", "structure": {"origin_choice": 2, "cell": {"a": 4.979, "c": 11.162}, "sites": [["Ho", "4a", 0, 0.25, 0.125], ["Cr", "4b", 0, 0.25, 0.625], ["O", "16f", 0.1444, -0.0079, 0.7028]], "relaxed_in": "r²SCAN+U (U = 1 eV on Cr)", "starting_structure": "a measured one from the Crystallography Open Database"}, "values": {"band_gap_eV": 2.17, "gap_type": "indirect", "valence_top_at": "near k = (0.47, 0.08, 0.02)", "conduction_bottom_at": "zone-boundary point k = (0, 0, 1)", "least_direct_gap_eV": 2.63, "least_direct_gap_at": "Γ", "sizes_of_the_largest_moments_within_atomic_spheres_μB": {"Cr": 0.8}}, "ground_state": {"method": "r²SCAN+U", "program": "our DFT code", "energy_above_hull_meV_per_atom": 10, "band_gap_eV": 0.5, "magnetic_order_without_4f_moments": "antiferromagnetic", "kind_of_order_is_decided_in_this_method": false}, "notes_on_the_results": {"notes": ["The remaining notes are on the crystal's structure and ground state.", "The crystal lies 10 meV per atom above another structure of this formula, a measured one (COD 1008139) in space group I4_1/amd.", "The magnetic order is undecided, since the lowest states are too close to rank with confidence.", "The gap depends on the order: in r²SCAN+U and on the same k-points, another state, with a net moment of 1.0 μB per formula unit, has a gap that is 0.29 eV narrower."]}, "run_times": {"this_property": ["Our DFT code, HSE06 single point with band energies (12 atoms, 75 k-points, bands at 5 k-points, spin-polarised): 3.0 min on 16 vCPUs (AMD EPYC)."]}}